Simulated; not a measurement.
{"formula": "Na2PdSe2", "space_group": "Cmc2_1", "property": "refractive index and optical absorption", "method": {"name": "r²SCAN by independent particles, moved to HSE06's gap, without excitons, local fields, phonons or spin–orbit coupling", "program": "dft", "known_error": "In our tests on 54 crystals with direct gaps over 1.2 eV, it missed the refractive index measured below the gap by 3% on average, while Abbe numbers were about a quarter too high, and absorption near the edge was often only half the measured."}, "notes": ["The onsets share the error of HSE06's gap. In our tests on nine compounds of Pd, Pt or Ir without moments, none an oxide, fluoride or chloride, HSE06 missed the measured gap by 0.3 eV on average, either way.", "Coordinates of k are in the reciprocal axes of the conventional cell."], "caution": "Some of these results are doubtful; see the notes after them.", "values": {"refractive_index_at_long_wavelengths": 2.65, "electronic_permittivity": 7.03, "refractive_index_at_589_nm": 3.42, "refractive_index_at_589_nm_by_polarisation": {"along a": 4.06, "along b": 2.85, "along c": 3.22}, "birefringence_at_long_wavelengths": 0.706, "birefringence_at_589_nm": 1.208, "abbe_number": null, "onset_of_direct_absorption_at_1_per_μm_eV": 2.11, "onset_above_band_gap_eV": 0.56, "onset_of_direct_absorption_at_10_per_μm_eV": 2.29, "direct_absorption_at_589_nm_per_μm": 0.7, "efficiency_of_an_ideal_solar_cell_0.5_μm_thick_by_direct_absorption_percent": 13.8}, "structure": {"cell": {"a": 3.711, "b": 10.707, "c": 11.319}, "sites": [["Na", "4a", 0, 0.0634, 0], ["Na", "4a", 0, 0.3242, 0.2205], ["Pd", "4a", 0, 0.3648, 0.8788], ["Se", "4a", 0, 0.0468, 0.2592], ["Se", "4a", 0, 0.2225, 0.4998]], "relaxed_in": "r²SCAN", "starting_structure": "a calculated one from the Materials Project"}, "ground_state": {"method": "r²SCAN", "program": "dft", "energy_above_hull_meV_per_atom": 0, "magnetic_order": "none"}, "notes_on_the_results": {"notes": ["Every transition is moved up by 0.70 eV, which makes the least direct gap 2.10 eV, as in HSE06. The band gap in HSE06 is 1.55 eV, and without phonons nothing is absorbed between the two.", "The transition across r²SCAN's least direct gap, at a point near k = (0.22, 0.37, 0), is weak: its Kane energy 2|p|²/m is 0.21 eV, as a mean over polarisations (0.32 along a, 0.29 along b and 0.01 along c). The first transition at that point whose mean Kane energy is 1 eV or more lies 0.39 eV higher.", "Some polarisation reaches 1 per μm at 2.10 eV, and at 2.19 eV all of them do, a spread of 0.08 eV. By axis, it is first reached at 2.11 eV along a, 2.10 eV along b and 2.19 eV along c.", "Up to 9 eV, the mean ε₂, smoothed, has peaks of 11 at 3.0 eV, 4.5 at 4.4 eV, 7.6 at 5.5 eV and 4.7 at 8.3 eV.", "Light of 589 nm lies above the direct gap, so the index there is the real part of a complex one, which we haven't tested and which can change fast with the wavelength. The mean index rises by 0.2984 from 656 to 486 nm, for an Abbe number of 8.1, which doesn't count, since the crystal absorbs at or near those wavelengths.", "Sunlight (AM1.5G) offers 27.1 mA/cm² above the band gap of 1.55 eV, of which a film 500 nm thick on a mirror, with no reflection at its front, absorbs 12.1 by direct transitions. With only the radiative loss of a perfect absorber with that gap, a film's efficiency would be 13.8%. With so indirect a gap a real film also absorbs with a phonon's help, as silicon does, and could be far more efficient.", "The remaining notes are on the crystal's structure and ground state.", "An estimate puts this formula's other structure higher. It rests on a stored DFT result in the DFT code's r²SCAN+rVV10, shifted by a fit to the scale of the DFT code's r²SCAN. Only the shift depends on a structure that a learned potential relaxed.", "At its size, the gap in r²SCAN is typically 20 to 40% too narrow, by our tests, and can be under half the real one."]}, "run_times": {"this_property": ["HSE06 single point with band energies (10 atoms, 96 k-points, bands at 3 k-points): 59 s on 16 vCPUs (AMD EPYC).", "r²SCAN single point with independent-particle optics, 2 runs (10 atoms, 80 k-points): 25 s (1 k-point for the optics, 25 empty bands) and 4.7 min (53 empty bands) on 4 vCPUs (AMD EPYC).", "Together these used 36 vCPU-minutes."]}}